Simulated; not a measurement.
{"fragment": "MoBr3", "formula": "MoBr3", "face": "β-Mo₂N(001)", "about": "Part of a network of reactions for the thermal atomic layer deposition of Mo2N on itself. The slab was cut from the crystal at rev-vdW-DF2's lattice (a = 4.244, c = 7.987 Å), and is 10.3 Å thick, with its lowest 67% of atoms held and Mo and N outermost. In rev-vdW-DF2 it had the lowest surface energy of 12 endings with the film's own formula, of 8 low-index faces that aren't polar, each in its smallest cell. In rev-vdW-DF2's tests of this slab with Cl, CO and an adatom, a finer k-mesh than the energies' moved an energy of adsorption by up to 0.03 eV (1.3%), a wider cell (where the site was the same) by 0.01 eV (0.4%), and more held layers by 0.01 eV (0.6%), where the percentages are of those energies' mean size. In rev-vdW-DF2 3.5% of the bulk crystal's phonon modes are imaginary, down to 125i cm⁻¹, so it may distort, though this slab didn't. By that functional's static energies this ending would take up more N wherever the film is stable, so a lone fragment here binds to a face that would probably be partly covered. Vibrations are taken on a rigid slab, so by the reduced mass the stretch of a bond to one of its N, other than H's, can be a quarter or more too low. The film is taken to be this form of the crystal, though it may grow in another, or be amorphous.", "method": "Plane-wave PAW DFT. rev-vdW-DF2 made the structures and vibrations, from starts that learned potentials proposed, and r²SCAN+rVV10, optB88-vdW and RPBE are single points on those structures. optB88-vdW is close kin to rev-vdW-DF2, so their agreement shows little, and RPBE has no dispersion, so it binds large fragments too weakly. A star marks what is adsorbed. Each fragment is alone in its cell on a clean face, where a film that grows is crowded and rough. Energies are electronic, with no zero-point energy unless they say so. The slab is Mo72N36, with its lowest 72 atoms held, in a cell of 1.08 nm² by 25 Å, with a dipole correction. Its k-mesh is 2×2 shifted for structures and 3×3 shifted for energies, which are extrapolated from a Gaussian smearing of 0.2 eV. Each energy had a search for lower electronic states. rev-vdW-DF2's also tested for a magnet, and the other methods have spin only where it found one. Free molecules and solids were relaxed in rev-vdW-DF2 too, in cells and meshes of their own, and each method has one cutoff for them and the slab. Atoms count as bonded within 1.22 times the sum of their covalent radii plus 0.1 Å, and hollows of different stacking aren't told apart. Wavenumbers are with the slab held still, so by the reduced mass the stretch of a bond to one of its atoms is too low, by up to about half where that atom is much the lighter.", "search": "The learned potential PET-MAD relaxed 112 starts, which were made by docking it at random sites. It then tried 64 changes to the lowest. Another learned potential relaxed 144 more starts. DFT relaxed 5 of the proposed structures.", "known_errors": ["Against 9 binding energies of H, O and small molecules on Ru, Rh and Ir, derived from measurements, the mean absolute error was 0.33 eV (29% of the mean size) in rev-vdW-DF2, 0.49 (43%) in r²SCAN+rVV10, 0.33 (29%) in optB88-vdW and 0.29 (25%) in RPBE. In rev-vdW-DF2, all of them were too strong. RPBE's error is mostly that of NH₃ and two alkanes, which it binds too weakly or not at all. In rev-vdW-DF2, 7 differences between them of over 0.2 eV (0.61 on average) were 25% off, and 100% had the right sign. So rev-vdW-DF2 missed our pass mark (0.2 eV and 25%, with differences under 50% off and 85% right in sign). Trends between faces are barely tested. No measured case had a halogen, a precursor or a large ligand, or was on Mo or a compound.", "In all 26 whole reactions that were checked against tabulated enthalpies (of metal halides, carbonyls and RuO₄), all four methods put the way from the gaseous precursor to the film too far uphill, by a mean 1.6 to 1.9 eV a molecule (47% to 57% of the mean size). Their spread doesn't show this error, and how it's shared among the steps is unknown.", "A random 75 early fragments were searched again, about three times as hard and from another seed. In rev-vdW-DF2 that found a state over 0.1 eV lower (3% of a mean formation energy) in 6 of them, by at most 0.8 eV. The larger ones among them had had about 50 to 65 starts on PET-MAD, where later ones have 112."], "first_starts_that_became_something_else_on_PET-MAD": {"MoBr2* + Br*": 82, "MoBr* + 2 Br*": 2}, "run_times": ["a search for a fragment's poses with the learned potential PET-MAD (112 atoms): 886 s on 16 vCPUs (Intel Xeon).", "relaxations with a learned potential, and not DFT (112 atoms): 16 s on one shared H100.", "rev-vdW-DF2 relaxation of a slab, 6 runs (108 to 112 atoms): 56 to 747 s each on 16 vCPUs (AMD EPYC, Intel Xeon).", "rev-vdW-DF2 single point on a slab, with a search for lower electronic states, 2 runs (108 atoms): 35 to 473 s each on 16 vCPUs (AMD EPYC, Intel Xeon).", "r²SCAN+rVV10 single point on a slab, with a search for lower electronic states (108 atoms): 332 s on 16 vCPUs (Intel Xeon).", "optB88-vdW single point on a slab, with a search for lower electronic states (108 atoms): 247 s on 16 vCPUs (Intel Xeon).", "RPBE single point on a slab, with a search for lower electronic states (108 atoms): 180 s on 16 vCPUs (Intel Xeon)."]}